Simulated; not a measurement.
{"formula": "GaP", "space_group": "F-43m", "property": "a dopant's or impurity's charge states, levels and formation energy", "of": {"defect": "F on P's site"}, "series": ["Guests on P's site in GaP (F-43m)", "F on P's site in different crystals"], "results": {"r²SCAN": {"method": {"name": "r²SCAN supercell at one k-point, searched from several starting structures in PBEsol, corrected for its size, and set against HSE06's band edges, with the energies of the states that are stable or nearly so from a larger supercell of 128 atoms", "program": "VASP 6.6.1 for the supercells and the alignment of the band edges, and our DFT code for the host's permittivities, gap in HSE06 and competing phases, with our own scripts for the search, the relaxations and the size correction", "known_error": "As it's run here, against 16 measured levels of s and p elements on a site (12 in Si or Ge), this method was 0.09 eV off on average, or 7% of the gap (34% at worst), where guessing mid-gap is 31% off. That passed our mark. It gave no value for 2 more. The tests of the method as it's run here weren't blind: the calculation, and our rules for which values count, were refined after results on those cases had been seen, though nothing was fitted to them. Formation energies were checked only for 8 interstitial 3d metals in Si, and were 0.43 eV (16%) from measured ones on average, and mostly too low.", "formation_energies": "They are VASP's, all raised by 0.01 eV, which is our DFT code's difference from it on single points at a charge of 0, each with its own elements. That is because VASP's PAW files here are lighter."}, "values": {"host_band_gap_in_HSE06_eV": 2.26, "stable_charges": [2, 0, -2], "further_charges_may_be_stable": true, "transition_levels": [{"charges": "+2/0", "above_valence_band_eV": 0.74, "below_conduction_band_eV": 1.52}, {"charges": "0/-2", "above_valence_band_eV": 1.92, "below_conduction_band_eV": 0.34}], "formation_energy_with_fermi_level_at_valence_band_top_eV": {"+1": 1.55, "0": 2.19, "-1": 4.13, "-2": 6.03, "-3": 8.65, "-4": 11.32}, "formation_energy_with_fermi_level_in_mid_gap_eV": 2.19, "growth_for_these_energies": {"favours_the_defect": "most", "chemical_potentials_from_elements_at_0_K_eV": {"F": -3.88, "P": -1.05}, "in_equilibrium_with": ["elemental Ga", "solid GaF₃ from the Materials Project"]}}, "bader_charges": {"method": "Bader's partition of r²SCAN's density in our DFT code, on VASP's structures and spins, in units of e. They are usually much smaller than formal charges.", "by_the_cell's_charge": {"+2": {"guest": -0.8, "atom_that_it_replaces": -0.92, "nearest_neighbours": [{"element": "Ga", "count": 2, "mean_charge": 1.13, "in_the_perfect_crystal": 0.92}]}, "0": {"guest": -0.83, "atom_that_it_replaces": -0.92, "nearest_neighbours": [{"element": "Ga", "count": 2, "mean_charge": 1.11, "in_the_perfect_crystal": 0.92}]}, "−2": {"guest": -0.82, "atom_that_it_replaces": -0.92, "nearest_neighbours": [{"element": "Ga", "count": 1, "mean_charge": 1.1, "in_the_perfect_crystal": 0.92}]}}}, "second_code": {"method": "Our DFT code repeated the stable states in r²SCAN as single points on VASP's structures and spins, with its own PAW files and its own energies of the elements. It then searched each for a lower electronic state, with the spin free and the atoms held. The structures, the band edges, any change in a larger supercell and any hydrogen-like estimate are taken from the first calculation, so those aren't checked.", "levels_above_valence_band": {"(+2/0)": {"VASP_eV": 0.74, "dft_eV": 0.75, "difference_as_percent_of_the_gap": 0.3}, "(0/−2)": {"VASP_eV": 1.92, "dft_eV": 1.91, "difference_as_percent_of_the_gap": -0.3}}, "formation_energy_from_the_elements_in_mid_gap": {"VASP_eV": -0.65, "dft_eV": -0.64, "difference_as_percent": 2.3}, "search_by_charge": {"+2": "It found no state more than 0.05 eV lower.", "0": "It found no state more than 0.05 eV lower.", "−2": "It found no state more than 0.05 eV lower."}}, "g0w0": {"method": "Our DFT code ran G₀W₀ from r²SCAN, without spin–orbit coupling, on the host's own cell, with a k-mesh of 4×4×4, and on the defect's closed shells, with the supercell's 54 sites and one k-point. A closed shell's quasiparticle gives the level with the atoms held, and our own code corrects that for the cell's size, taking its charge as a point. VASP's energy of the relaxation that follows is added where an electron leaves, and subtracted where one arrives. A level that takes several electrons at once is the mean of its steps. These levels weren't converged in the cell's size or checked against measurements, and a d or f level can depend strongly on the functional from which G₀W₀ starts.", "host's_gap_eV": 2.4, "levels": {"(+2/0)": {"r²SCAN's_level_as_percent_of_HSE06's_gap": 33, "G₀W₀'s_level_above_its_valence_band_eV": 0.88, "as_percent_of_its_gap": 36, "steps": [{"from_charge": 2, "to_charge": 1, "G₀W₀'s_level_with_the_atoms_held_eV": 1.26, "r²SCAN's_relaxation_energy_eV": 0.32, "change_in_a_larger_supercell_eV": 0.09}, {"from_charge": 0, "to_charge": 1, "G₀W₀'s_level_with_the_atoms_held_eV": 0.03, "r²SCAN's_relaxation_energy_eV": 0.74, "change_in_a_larger_supercell_eV": -0.06}]}, "(0/−2)": {"r²SCAN's_level_as_percent_of_HSE06's_gap": 85, "no_value_in_G₀W₀": "Some of the charge went to a band."}}}}, "HSE06": {"method": {"name": "HSE06 supercell at one k-point, with the atoms relaxed from where r²SCAN left them after a search in PBEsol, and corrected for its size, with r²SCAN's changes of energy in a larger supercell of 128 atoms", "program": "Our DFT code, after the semilocal runs in VASP 6.6.1, with our own scripts for the search, the relaxations and the size correction", "known_error": "As it's run here, against 18 measured levels of s and p elements on a site (13 in Si or Ge), this method was 0.08 eV off on average, or 9% of the gap (36% at worst), and mostly too high, where guessing mid-gap is 32% off. That passed our mark. The tests of the method as it's run here weren't blind: the calculation, and our rules for which values count, were refined after results on those cases had been seen, though nothing was fitted to them."}, "values": {"host_band_gap_eV": 2.26, "stable_charges": [2, 0, -2], "further_charges_may_be_stable": true, "transition_levels": [{"charges": "+2/0", "above_valence_band_eV": 0.8, "below_conduction_band_eV": 1.46}, {"charges": "0/-2", "above_valence_band_eV": 1.97, "below_conduction_band_eV": 0.29}]}}, "DD-RSH-CAM": {"method": {"name": "DD-RSH-CAM supercell at one k-point, with the atoms relaxed from where r²SCAN left them after a search in PBEsol, and corrected for its size, with r²SCAN's changes of energy in a larger supercell of 128 atoms", "program": "Our DFT code, after the semilocal runs in VASP 6.6.1, with our own scripts for the search, the relaxations and the size correction", "known_error": "As it's run here, against 16 measured levels of s and p elements on a site (13 in Si or Ge), this method was 0.10 eV off on average, or 10% of the gap (42% at worst), and mostly too high, where guessing mid-gap is 31% off. That passed our mark. It gave no value for 2 more. The tests of the method as it's run here weren't blind: the calculation, and our rules for which values count, were refined after results on those cases had been seen, though nothing was fitted to them."}, "values": {"host_band_gap_eV": 2.31, "stable_charges": [2, 0, -2], "further_charges_may_be_stable": true, "transition_levels": [{"charges": "+2/0", "above_valence_band_eV": 0.78, "below_conduction_band_eV": 1.54}, {"charges": "0/-2", "above_valence_band_eV": 2.03, "below_conduction_band_eV": 0.29}]}}}, "formation_energy_from_the_elements_in_mid_gap": {"about": "The guest comes from its element at 0 K, and any atom that it replaces returns to its own, so no compound limits their chemical potentials. The Fermi level is in the middle of HSE06's gap, and each method has its own lowest charge there. The elements have r²SCAN's structures and magnetic orders in each method, but for weak moments and moves worth under 0.05 eV, and any change that r²SCAN found in a larger supercell is added in each. Unless it's noted otherwise, the r²SCAN and rev-vdW-DF2 values are VASP's, shifted by our DFT code's difference from it on single points in r²SCAN. The HSE06 value comes from the same code and supercells as its levels, with no dispersion forces. The rev-vdW-DF2 value comes from single points in VASP on r²SCAN's structures and spins, at each charge within 0.5 eV of the lowest in r²SCAN. HSE06's and rev-vdW-DF2's formation energies haven't been checked against measurements.", "r²SCAN": {"program": "VASP, shifted towards our DFT code", "charge": 0, "energy_eV": -0.64}, "HSE06": {"program": "our DFT code", "charge": 0, "energy_eV": -0.47, "by_charge_with_fermi_level_at_valence_band_top_eV": {"+2": -2.08, "0": -0.47, "−2": 3.46}}, "rev-vdW-DF2": {"program": "VASP, shifted towards our DFT code", "charge": 0, "energy_eV": -0.97}, "agreement": {"on_the_sign": "they agree", "spread_eV": 0.5, "spread_as_percent_of_the_mean_size": 72}}, "explaining_quantities": {"about": "These are for the first supercell, and the charges that came out stable, except those whose energy is only an estimate. Each functional relaxes from the last one's structure, and stops once it's predicted to gain under 8 meV more (16 in r²SCAN, after its first step), so distances may be a few hundredths of an Å off its own minimum, or still the last one's. One k-point can split bonds that should be equal, by as much as 6% for a soft centre in a narrow gap, and so a splitting of that size doesn't show a real distortion. A guest's move off its site may be false too. Orbitals are Kohn–Sham ones at the supercell's one k-point, which misses the band edges, and count from that functional's own valence-band top with no correction for the cell's charge, so they aren't transition levels. The nearest atoms needn't all be bonded.", "host_band_edges_on_r²SCAN's_structure_with_the_mean_potentials_aligned": {"r²SCAN": {"valence_band_top_eV": 0.0, "conduction_band_bottom_eV": 1.85}, "HSE06": {"valence_band_top_eV": -0.25, "conduction_band_bottom_eV": 2.01}}, "host_static_permittivity_in_r²SCAN_principal_values": [11.4, 11.4, 11.4], "r²SCAN": {"moments_and_shares": "within VASP's atomic spheres", "nearest_atoms_of_the_replaced_atom_Å": {"Ga": [2.36, 2.36, 2.36, 2.36]}, "by_charge": {"+2": {"nearest_atoms_Å": {"Ga": [2.06, 2.09, 3.18, 3.27]}, "guest_off_its_site_Å": 0.64, "largest_move_of_a_host_atom_Å": 0.47, "the_cell's_moment_μB": 0, "highest_filled_orbital": {"eV": -0.27, "percent_on_the_guest": 0}, "lowest_empty_orbital": {"eV": 1.2, "percent_on_the_guest": 5}}, "0": {"nearest_atoms_Å": {"Ga": [2.03, 2.04, 2.86, 2.9]}, "guest_off_its_site_Å": 1.04, "largest_move_of_a_host_atom_Å": 0.43, "the_cell's_moment_μB": 0, "highest_filled_orbital": {"eV": -0.07, "percent_on_the_guest": 6}, "lowest_empty_orbital": {"eV": 2.16, "percent_on_the_guest": 1}}, "-2": {"nearest_atoms_Å": {"Ga": [1.91, 2.33, 2.58], "P": [2.82]}, "guest_off_its_site_Å": 1.32, "largest_move_of_a_host_atom_Å": 0.84, "the_cell's_moment_μB": 0, "highest_filled_orbital": {"percent_on_the_guest": 4}, "lowest_empty_orbital": {"eV": 1.91, "percent_on_the_guest": 2}}}}, "HSE06": {"moments_and_shares": "Hirshfeld's and Voronoi's, in our DFT code", "nearest_atoms_of_the_replaced_atom_Å": {"Ga": [2.36, 2.36, 2.36, 2.36]}, "by_charge": {"+2": {"nearest_atoms_Å": {"Ga": [2.06, 2.09, 3.21, 3.28]}, "guest_off_its_site_Å": 0.65, "largest_move_of_a_host_atom_Å": 0.47, "the_cell's_moment_μB": 0, "highest_filled_orbital": {"eV": -0.34, "percent_on_the_guest": 0}, "lowest_empty_orbital": {"eV": 1.74, "percent_on_the_guest": 10}}, "0": {"nearest_atoms_Å": {"Ga": [2.02, 2.03, 2.89, 2.91]}, "guest_off_its_site_Å": 1.08, "largest_move_of_a_host_atom_Å": 0.45, "the_cell's_moment_μB": 0, "highest_filled_orbital": {"eV": -0.1, "percent_on_the_guest": 6}, "lowest_empty_orbital": {"eV": 2.58, "percent_on_the_guest": 2}}, "-2": {"nearest_atoms_Å": {"Ga": [1.84, 2.41, 2.67, 2.84]}, "guest_off_its_site_Å": 1.32, "largest_move_of_a_host_atom_Å": 0.95, "the_cell's_moment_μB": 0, "highest_filled_orbital": {"eV": 0.7, "percent_on_the_guest": 3}, "lowest_empty_orbital": {"eV": 2.37, "percent_on_the_guest": 2}}}}, "DD-RSH-CAM": {"moments_and_shares": "Hirshfeld's and Voronoi's, in our DFT code", "nearest_atoms_of_the_replaced_atom_Å": {"Ga": [2.36, 2.36, 2.36, 2.36]}, "by_charge": {"+2": {"nearest_atoms_Å": {"Ga": [2.04, 2.07, 3.19, 3.25]}, "guest_off_its_site_Å": 0.64, "largest_move_of_a_host_atom_Å": 0.46, "the_cell's_moment_μB": 0, "highest_filled_orbital": {"eV": -0.33, "percent_on_the_guest": 0}, "lowest_empty_orbital": {"eV": 1.79, "percent_on_the_guest": 10}}, "0": {"nearest_atoms_Å": {"Ga": [2.0, 2.01, 2.87, 2.9]}, "guest_off_its_site_Å": 1.08, "largest_move_of_a_host_atom_Å": 0.45, "the_cell's_moment_μB": 0, "highest_filled_orbital": {"eV": -0.12, "percent_on_the_guest": 6}, "lowest_empty_orbital": {"eV": 2.64, "percent_on_the_guest": 2}}, "-2": {"nearest_atoms_Å": {"Ga": [1.82, 2.35, 2.63], "P": [2.85]}, "guest_off_its_site_Å": 1.31, "largest_move_of_a_host_atom_Å": 0.89, "the_cell's_moment_μB": 0, "highest_filled_orbital": {"eV": 0.79, "percent_on_the_guest": 3}, "lowest_empty_orbital": {"eV": 2.48, "percent_on_the_guest": 2}}}}}, "structure": {"host": {"relaxed_in": "r²SCAN", "relaxed_by": "our DFT code", "cell": {"a": 5.452}, "sites": [["Ga", "4a", 0, 0, 0], ["P", "4c", 0.25, 0.25, 0.25]], "starting_structure": "a measured one from the Crystallography Open Database"}, "defect_in_r²SCAN": {"supercell_vectors_Å": [[-8.178, 0.0, 8.178], [0.0, 8.178, 8.178], [-8.178, 8.178, 0.0]], "the_16_nearest_atoms_from_the_guest_by_charge_Å": {"+2": [["Ga", -1.36, -0.83, -1.3], ["Ga", 1.33, -0.83, 1.39], ["Ga", 1.59, 2.27, -1.57], ["Ga", -1.65, 2.29, 1.66], ["P", 0.03, -2.1, -2.68], ["P", 2.69, -2.1, -0.01], ["P", -2.73, -2.1, 0.09], ["P", -0.07, -2.1, 2.75], ["P", -2.69, 0.64, -2.63], ["P", 2.65, 0.64, 2.71], ["P", 2.72, 0.62, -2.7], ["P", -2.77, 0.62, 2.79], ["Ga", 1.36, -3.51, -1.34], ["Ga", -1.4, -3.51, 1.41], ["Ga", 1.33, -0.72, -4.07], ["P", -0.06, 3.4, -2.71]], "0": [["Ga", 1.36, -0.54, 1.4], ["Ga", -1.41, -0.54, -1.37], ["Ga", 1.03, 2.45, -1.05], ["Ga", -1.09, 2.46, 1.08], ["P", 2.74, -1.76, -0.02], ["P", 0.01, -1.76, -2.74], ["P", -0.05, -1.76, 2.78], ["P", -2.78, -1.75, 0.05], ["Ga", 1.35, -3.11, -1.36], ["Ga", -1.4, -3.11, 1.4], ["P", 2.57, 1.11, -2.58], ["P", -2.62, 1.12, 2.61], ["P", 2.64, 1.01, 2.68], ["P", -2.7, 1.01, -2.66], ["Ga", 4.02, -0.29, -1.36], ["Ga", 1.35, -0.28, -4.03]], "-2": [["Ga", 0.79, 1.62, -0.62], ["Ga", -2.2, -0.76, -0.03], ["Ga", 0.24, -0.78, 2.44], ["P", 2.09, 0.19, -1.89], ["Ga", -1.88, 0.82, 2.08], ["P", -0.9, -2.4, -1.6], ["P", 1.8, -2.38, 1.1], ["Ga", 0.53, -1.19, -3.04], ["P", -0.81, 2.9, -1.71], ["Ga", 3.24, -1.18, -0.32], ["P", 1.92, 2.87, 1.01], ["Ga", 0.52, -3.77, -0.32], ["P", -3.58, 0.21, -1.7], ["Ga", -2.2, 1.53, -3.06], ["P", 1.93, 0.2, 3.82], ["Ga", 3.28, 1.52, 2.42]]}}}, "notes": {"on all the methods": ["Charges from +2 to −4 were calculated, in a supercell of 54 atoms whose images lie 11.6 Å apart. There, at one mean-value k-point, away from Γ, VASP relaxed 110 defect structures with PBEsol, and then, with r²SCAN, the best at each charge that the defect held. A relaxation stops, often at its first step in the second functional, once it is predicted to gain under 4 meV more in the first or 8 meV in the second (16 after its first step), and that gain is counted. One that runs out of steps may have up to 50 meV left. The size correction (after Kumagai and Oba) uses a static permittivity of 11.4. Of the structures in PBEsol, 72 began from random distortions, at charges of +2, +1, 0, −1, −2 and −3. Where PBEsol left other forms near the best there, the lowest few were relaxed in r²SCAN too. Last, eight in PBEsol began from the best structure of a nearby charge. That stage, with its finds carried to nearby charges, lowered the first supercell's own state by 0.26 eV at −1. Since the first supercell's size can decide between close structures, four more of them, at charges of 0, −1 and −2, were relaxed in r²SCAN in a larger one too. No clearly lower state came of that.", "Only the nearest neighbours are listed, so longer bonds may be left out.", "Every value leaves out spin–orbit coupling, which in r²SCAN narrows the host's gap by 0.03 eV (1%).", "The host was relaxed with its symmetry kept. On a coarser k-mesh that both codes took, VASP's gap with the supercell's PAW files differs from our DFT code's in HSE06 by +0.000 eV (+0.0%), and in DD-RSH-CAM by +0.011 eV (+0.5%).", "DD-RSH-CAM's share of exact exchange comes from the electronic permittivity in r²SCAN, and wasn't made self-consistent. Fitted to the screening in the random-phase approximation on r²SCAN's bands, its inverse range is 1.25 Å⁻¹.", "The search can still miss a lower structure. In 91 settled defects of a random sample, twelve further random starting structures at each charge that they held lowered the least energy at some Fermi level by over 0.1 eV in 11, in r²SCAN's first supercell. The median of those falls was 0.4 eV (17% of the gap), and the largest 1.9 eV. Counting unstable charges too, 27 of 424 states fell by over 0.1 eV. This record's values include no such further random structures.", "At a charge of −1, the stage with random starts replaced the search's earlier state, for a gain of under 0.5 eV. That earlier state may not have gone on to any larger supercell or hybrid, where it could be the lower. ", "To scale any error here, 0.1 eV is 4.4% of this crystal's gap in HSE06. The tests and other runs of ours that the methods' notes cite mostly used earlier builds of the programs."], "on r²SCAN": ["Aligned by the mean electrostatic potential, HSE06's valence-band top lies 0.25 eV below r²SCAN's, and its conduction-band bottom 0.16 eV above r²SCAN's, whose gap is 1.85 eV with the supercell's settings. Unless it is said below, a deep level stays put while those edges move, so its depth changes by that edge's shift.", "With r²SCAN, VASP also relaxed the states that are stable or nearly so in a larger supercell, of 128 atoms whose images lie 15.4 Å apart, and corrected them likewise. That changed their energies by +0.01 eV at +2, +0.10 eV at +1, +0.04 eV at 0, +0.14 eV at −1 and +0.19 eV at −2. The results include those changes, while the structures and the relaxation that follows a capture are the first cell's. Any other charge takes the change of the nearest one that was repeated. Counting from the valence-band top, the first cell alone gave (+2/0) at 0.73 eV; (0/−1) at 1.84 eV; (−1/−2) at 1.85 eV.", "The level (+2/0) takes more than one electron at once (negative U), and there the charge +1 lies 0.10 eV higher. The level (0/−2) takes more than one electron at once, but there the charge −1 lies 0.02 eV higher, so near that a negative U isn't shown.", "At a charge of +2, it has 2 Ga at 2.06 to 2.09 Å, where P had 4 Ga at 2.36 Å (of which 2 Ga are now 3.18 to 3.27 Å away), and lies 0.6 Å off the site. At a charge of 0, it has 2 Ga at 2.03 Å, where P had 4 Ga at 2.36 Å (of which 2 Ga are now 2.86 to 2.90 Å away), and lies 1.0 Å off the site. At a charge of −2, it has 2 Ga at 1.91 to 2.33 Å, where P had 4 Ga at 2.36 Å (of which 2 Ga are now 2.58 to 2.92 Å away), and lies 1.3 Å off the site, and one Ga atom has moved 0.8 Å towards the defect's site.", "At a charge of −4 it or the atoms near it can rearrange, but the best such structure that was found misses being stable by 0.76 eV where it comes nearest: it has 3 Ga at 1.90 to 2.55 Å, where P had 4 Ga at 2.36 Å (of which 1 Ga is now 3.11 Å away), and lies 1.7 Å off the site, and 2 Ga atoms have moved 0.8 to 0.9 Å off their sites.", "The atoms then move, by 3.8 amu^½ Å in mass-weighted distance, and give 0.32 eV to phonons, so the emission peaks at 1.10 eV. Of that relaxation, 0.02 eV is the correction for the cell's size, mostly for the ions' polarisation beyond it. The motion and its forces are only those within the cell. By the forces that set off that motion, the phonons' mean energy is 20 meV, and so the Huang–Rhys factor is 16. That makes the band 0.19 eV wide at half its height in the cold, and 0.31 eV at 300 K. The two states' parabolas cross 0.96 eV up, which is the classical barrier to capture without light. Any error in HSE06's gap passes into these energies. That isn't among the levels above, since the state at a charge of +1 misses being stable by 0.10 eV where it comes nearest. In that state, with one unpaired electron and 51% of the atoms' spin on two Ga, it has 2 Ga at 2.06 Å, where P had 4 Ga at 2.36 Å (of which 2 Ga are now 2.98 Å away), and lies 0.7 Å off the site. Stiff modes rule the phonons' mean energy, so the Huang–Rhys factor is a lower bound. In our tests of an earlier version of this method in GaN, emission peaks were 0.15 to 0.9 eV too low, or 4 to 26% of its gap.", "F₂ is taken as no richer than at 1000 K and 1 bar, and all else is at 0 K.", "The size correction reaches 2.9 eV in the first supercell, so the energy at a charge of −3 and −4 is less sure.", "The chemical potentials rest on energies at 0 K in r²SCAN, by our DFT code, of the elements, the host and any competing phases, each relaxed within its symmetry and searched for lower magnetic states in small cells. Those phases were picked from lists of known and predicted crystals by earlier calculations and learned potentials' estimates, so one may have been missed. Unmeasured cells that seem to be only the host with a little of the guest weren't counted."], "on HSE06": ["Our DFT code then relaxed the perfect cell and seven of the defect's structures in HSE06, on the same lattice. The perfect cell's atoms hardly moved. The valence-band top is the perfect cell's highest level, moved by HSE06's step from its k-point to the true top, and the gap of 2.3 eV is HSE06's by our DFT code.", "At each structure's end our DFT code searched for a lower electronic state, with the net spin free. The atoms were held in that search, so it can miss a state that is lower only once they have moved. For the states that count it found none more than 0.03 eV lower.", "With r²SCAN, VASP also relaxed the states that are stable or nearly so in a larger supercell, of 128 atoms whose images lie 15.4 Å apart, and corrected them likewise. That changed their energies by +0.01 eV at +2, +0.10 eV at +1, +0.04 eV at 0, +0.14 eV at −1 and +0.19 eV at −2. HSE06 wasn't run in that cell, and its energies at those charges are given the same changes. Any other charge takes the change of the nearest one that was repeated.", "As the Fermi level rises through the gap, the defect's charge goes from +2 to 0, then −2. (+2/0) lies 0.80 eV above the valence-band top and 1.46 eV below the conduction-band bottom. It takes more than one electron at once (negative U), and there the charge +1 lies 0.16 eV higher. (0/−2) lies 1.97 eV above the valence-band top and 0.29 eV below the conduction-band bottom. It takes more than one electron at once, but there the charge −1 lies 0.07 eV higher, so near that a negative U isn't shown.", "Counting from the valence-band top, the study from r²SCAN's energies, in the same gap, has (+2/0) at 0.74 eV; (0/−2) at 1.92 eV.", "At a charge of +2, it has 2 Ga at 2.06 to 2.09 Å, where P had 4 Ga at 2.36 Å (of which 2 Ga are now 3.21 to 3.28 Å away), and lies 0.6 Å off the site. At a charge of 0, it has 2 Ga at 2.03 Å, where P had 4 Ga at 2.36 Å (of which 2 Ga are now 2.89 to 2.91 Å away), and lies 1.1 Å off the site. At a charge of −2, it has 2 Ga at 1.84 to 2.41 Å, where P had 4 Ga at 2.36 Å (of which 2 Ga are now 2.67 to 2.84 Å away), and lies 1.3 Å off the site, and one Ga atom has moved 1.0 Å towards the defect's site.", "At a charge of −4 it can rearrange, but the best such structure that was found misses being stable by 0.80 eV where it comes nearest: it has 1 Ga at 1.87 Å, where P had 4 Ga at 2.36 Å (of which 3 Ga are now 2.75 to 2.82 Å away), and lies 1.7 Å off the site, and one Ga atom has moved 1.4 Å towards the defect's site.", "The defect's own relaxation in HSE06 gained 0.01 eV at +2, 0.01 eV at +1, 0.02 eV at 0, 0.01 eV at −1, 0.05 eV at −2, 0.02 eV at −3 and 0.13 eV at −4.", "The following capture's numbers are only for information, and aren't settled, since one of its two states isn't counted as stable. At a charge of +2 the defect can capture an electron from the conduction-band bottom, which frees 1.30 eV. The atoms then move, by 3.9 amu^½ Å in mass-weighted distance, and give 0.34 eV to phonons, so the emission peaks at 0.96 eV. By the forces that set off that motion, the phonons' mean energy is 20 meV, and so the Huang–Rhys factor is 17. That makes the band 0.20 eV wide at half its height in the cold, and 0.32 eV at 300 K. The two states' parabolas cross 0.68 eV up, which is the classical barrier to capture without light. Any error in HSE06's gap passes into these energies. This capture is at the level (+2/+1), 0.96 eV above the valence-band top and 1.30 eV below the conduction-band bottom. That isn't among the levels above, since the state at a charge of +1 misses being stable by 0.16 eV where it comes nearest. In that state, with one unpaired electron and 45% of the atoms' spin on two Ga, it has 2 Ga at 2.06 Å, where P had 4 Ga at 2.36 Å (of which 2 Ga are now 3.00 Å away), and lies 0.7 Å off the site.", "That near the conduction-band bottom, and at so high a charge, (0/−2) may not lie in the gap at all, given the error of the correction for the cell's size."], "on DD-RSH-CAM": ["Our DFT code then relaxed the perfect cell and seven of the defect's structures in DD-RSH-CAM, on the same lattice. The perfect cell's atoms hardly moved. The valence-band top is the perfect cell's highest level, moved by DD-RSH-CAM's step from its k-point to the true top, and the gap of 2.3 eV is DD-RSH-CAM's by our DFT code. DD-RSH-CAM's share of exact exchange falls from 100% at short range to 11% at long range, which is the inverse of the crystal's electronic permittivity, and is half way between at 0.4 Å.", "At each structure's end our DFT code searched for a lower electronic state, with the net spin free. The atoms were held in that search, so it can miss a state that is lower only once they have moved. For the states that count it found none more than 0.03 eV lower.", "With r²SCAN, VASP also relaxed the states that are stable or nearly so in a larger supercell, of 128 atoms whose images lie 15.4 Å apart, and corrected them likewise. That changed their energies by +0.01 eV at +2, +0.10 eV at +1, +0.04 eV at 0, +0.14 eV at −1 and +0.19 eV at −2. DD-RSH-CAM wasn't run in that cell, and its energies at those charges are given the same changes. Any other charge takes the change of the nearest one that was repeated.", "As the Fermi level rises through the gap, the defect's charge goes from +2 to 0, then −2. (+2/0) lies 0.78 eV above the valence-band top and 1.54 eV below the conduction-band bottom. It takes more than one electron at once (negative U), and there the charge +1 lies 0.17 eV higher. (0/−2) lies 2.03 eV above the valence-band top and 0.29 eV below the conduction-band bottom. It takes more than one electron at once, but there the charge −1 lies 0.05 eV higher, so near that a negative U isn't shown.", "Counting from the valence-band top, the study from r²SCAN's energies, in HSE06's gap of 2.3 eV, has (+2/0) at 0.74 eV; (0/−2) at 1.92 eV. That puts (+2/0) 1.52 eV and (0/−2) 0.34 eV below HSE06's conduction-band bottom.", "At a charge of +2, it has 2 Ga at 2.04 to 2.07 Å, where P had 4 Ga at 2.36 Å (of which 2 Ga are now 3.19 to 3.25 Å away), and lies 0.6 Å off the site. At a charge of 0, it has 2 Ga at 2.00 Å, where P had 4 Ga at 2.36 Å (of which 2 Ga are now 2.88 Å away), and lies 1.1 Å off the site. At a charge of −2, it has 2 Ga at 1.82 to 2.35 Å, where P had 4 Ga at 2.36 Å (of which 2 Ga are now 2.63 to 2.86 Å away), and lies 1.3 Å off the site, and one Ga atom has moved 0.9 Å towards the defect's site.", "The defect's own relaxation in DD-RSH-CAM gained 0.02 eV at +2, 0.02 eV at +1, 0.05 eV at 0, 0.05 eV at −1, 0.07 eV at −2, 0.05 eV at −3 and 0.05 eV at −4.", "The following capture's numbers are only for information, and aren't settled, since one of its two states isn't counted as stable. At a charge of +2 the defect can capture an electron from the conduction-band bottom, which frees 1.36 eV. The atoms then move, by 4.1 amu^½ Å in mass-weighted distance, and give 0.36 eV to phonons, so the emission peaks at 1.01 eV. By the forces that set off that motion, the phonons' mean energy is 22 meV, and so the Huang–Rhys factor is 16. That makes the band 0.21 eV wide at half its height in the cold, and 0.33 eV at 300 K. The two states' parabolas cross 0.71 eV up, which is the classical barrier to capture without light. Any error in DD-RSH-CAM's gap passes into these energies. This capture is at the level (+2/+1), 0.95 eV above the valence-band top and 1.36 eV below the conduction-band bottom. That isn't among the levels above, since the state at a charge of +1 misses being stable by 0.17 eV where it comes nearest. In that state, with one unpaired electron and 44% of the atoms' spin on two Ga, it has 2 Ga at 2.04 Å, where P had 4 Ga at 2.36 Å (of which 2 Ga are now 2.97 Å away), and lies 0.7 Å off the site.", "That near the conduction-band bottom, and at so high a charge, (0/−2) may not lie in the gap at all, given the error of the correction for the cell's size."]}, "run_times": ["HSE06 single point, with a search for lower states, in our DFT code (54 atoms): 18 s on one H100.", "HSE06 relaxation, with a search for lower states, in our DFT code (54 atoms): 11 s on one H100.", "HSE06 band edges of the host in our DFT code (2 atoms): 9 s on 16 vCPUs (AMD EPYC).", "HSE06 relaxation, with a search for lower states, in our DFT code, 7 runs (54 atoms): 275 to 956 s each on 8 vCPUs (AMD EPYC, Intel Xeon).", "DD-RSH-CAM single point, with a search for lower states, in our DFT code (54 atoms): 18 s on one H100.", "DD-RSH-CAM relaxation, with a search for lower states, in our DFT code (54 atoms): 13 s on one H200.", "DD-RSH-CAM band edges of the host in our DFT code (2 atoms): 12 s on 16 vCPUs (AMD EPYC).", "DD-RSH-CAM relaxation, with a search for lower states, in our DFT code, 7 runs (54 atoms): 355 to 1,090 s each on 8 vCPUs (AMD EPYC, Intel Xeon).", "HSE06 single point, with a search for lower states, in our DFT code (54 atoms): 392 s on 8 vCPUs (Intel Xeon).", "DD-RSH-CAM single point, with a search for lower states, in our DFT code (54 atoms): 368 s on 8 vCPUs (AMD EPYC).", "HSE06 single point of a reference in our DFT code, 2 runs (2 to 4 atoms): 5 to 20 s each on 8 vCPUs (AMD EPYC).", "r²SCAN single point, with a search for lower states, in our DFT code, 4 runs (54 atoms): 36 to 149 s each on 8 vCPUs (AMD EPYC, Intel Xeon).", "r²SCAN single point of a reference in our DFT code, 2 runs (2 to 4 atoms): 5 to 7 s each on 8 vCPUs (AMD EPYC, Intel Xeon).", "G₀W₀ of the host in our DFT code (2 atoms): 8 s on 16 vCPUs (AMD EPYC).", "G₀W₀ of a doped supercell in our DFT code, 3 runs (54 atoms): 59 to 121 s each on 16 vCPUs (AMD EPYC, Intel Xeon)."]}